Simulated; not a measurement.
{"formula": "BiMgZnO4", "space_group": "Imma", "property": "effective masses", "method": {"name": "r²SCAN without spin–orbit coupling or phonons, as the bare bands' conductivity masses, averaged over each edge's carriers at 300 K", "program": "The DFT code and BoltzTraP2 26.3.1", "known_error": "Our tests don't cover masses that fail their checks, or that are from a gap under 0.1 eV."}, "notes": ["Carrier masses, by BoltzTraP2 on the DFT code's bands in r²SCAN without spin–orbit coupling, whose gap is 0.06 eV. They are averaged over the carriers in all of a band edge's valleys at 300 K, with one relaxation time. The figures in these notes are only a guide, and aren't given as values.", "The remaining notes are on the crystal's structure and ground state.", "The gap of an oxide of Zn, Cd, In or tetravalent Sn in r²SCAN is often half the real one.", "r²SCAN can choose the wrong magnetic order, or give one to a crystal that really has none."], "caution": "Some of these results are doubtful; see the notes after them.", "structure": {"cell": {"a": 6.204, "b": 6.528, "c": 8.766}, "sites": [["Bi", "4a", 0, 0, 0], ["Mg", "4c", 0.25, 0.25, 0.25], ["Zn", "4e", 0, 0.25, 0.6345], ["O", "8h", 0, 0.0213, 0.2503], ["O", "8i", 0.2487, 0.25, 0.0103]], "relaxed_in": "r²SCAN", "starting_structure": "a calculated one from the Alexandria database"}, "values": {"electron_mass_mₑ": null, "hole_mass_mₑ": null}, "ground_state": {"method": "r²SCAN", "program": "dft", "energy_above_hull_meV_per_atom": 128, "magnetic_order": "antiferromagnetic"}, "notes_on_the_results": {"notes": ["Electrons: 0.44 mₑ along b, 0.62 along c and 1.32 along a, with a harmonic mean of 0.65. Their density-of-states mass, with all bands and valleys, is 1.09 mₑ. At the edge's own wavevector, the next band of its spin lies 0.26 eV higher. Among the states within 0.1 eV of the edge, that vertical distance falls to about 0.11 eV.", "Holes: 1.48 mₑ along a, 1.93 along b and 42.3 along c, with a harmonic mean of 2.46. Their density-of-states mass, with all bands and valleys, is 5.93 mₑ. Two bands of one spin meet at the edge, to within 5 meV.", "The magnetic cell is twice as large as the crystal's primitive cell. That folds the bands, so the next band can be the same one, brought from another wavevector.", "With a gap under 0.1 eV the masses are unsure, since a slight error in the levels could close it, or change a light mass greatly.", "The remaining notes are on the crystal's structure and ground state.", "By the formula's charges, its Bi has a partly filled s shell, so in the real crystal those ions may split into two valences, and have no moments. In our tests the lowest forms of BaBiO₃, SrBiO₃ and BiO₂ had two Bi sites and no moments."]}, "run_times": {"this_property": ["r²SCAN single point with band energies, 7 runs (28 atoms, 256 k-points, spin-polarised): from 29 s (bands at 1 k-point) to 91 s (bands at 320 k-points) on 16 vCPUs (AMD EPYC), summing to 6.5 min.", "BoltzTraP2, band interpolation and Boltzmann transport (28 atoms, 8 bands, 727 irreducible k-points): 18 s on 4 vCPUs (AMD EPYC).", "Together these used 1.7 vCPU-hours."]}}